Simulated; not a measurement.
{"formula": "Zn4Ga", "space_group": "C2/m", "property": "plasma frequency and Fermi velocity", "method": {"name": "r²SCAN", "program": "The DFT code and BoltzTraP2 26.3.1", "known_error": "In our tests on 28 metals, its plasma frequencies missed the measured ones by 13% in the median and were mostly too high, most of all in the magnets Fe and FeSn, at 1.7 and 2.6 times the measured."}, "notes": ["BoltzTraP2 interpolated the bands from 694 irreducible k-points. The sums over the Fermi surface are at 300 K, without spin–orbit coupling. The plasma frequency is Drude's, unscreened. All electrons are taken to have one mean free path λ, which isn't calculated. Correlations that make electrons heavier are left out."], "values": {"plasma_frequency_eV": 9.01, "rms_fermi_velocity_1e5_m_per_s": 14.3, "resistivity_times_mean_free_path_1e-16_ohm_m2": 9.13, "lowest_plasma_frequency_eV": 6.82, "highest_plasma_frequency_eV": 10.11, "resistivity_times_mean_free_path_along_best_axis_1e-16_ohm_m2": 7.47, "resistivity_times_mean_free_path_along_worst_axis_1e-16_ohm_m2": 14.7}, "structure": {"cell": {"a": 8.193, "b": 3.765, "c": 5.981, "beta": 123.69}, "sites": [["Zn", "4i", 0.193, 0, 0.7891], ["Zn", "4i", 0.3956, 0, 0.5925], ["Ga", "2a", 0, 0, 0]], "relaxed_in": "r²SCAN", "starting_structure": "a calculated one from the Alexandria database"}, "ground_state": {"method": "r²SCAN", "program": "dft", "energy_above_hull_meV_per_atom": 47, "magnetic_order": "none"}, "notes_on_the_results": {"notes": ["The plasma frequency is 10.11 eV at 21° from the normal to the ab plane, 9.74 along b and 6.82 at 2° from [10−1], with a root mean square of 9.01. On their own k-mesh, these sums have 0.23 states per eV and atom at the Fermi level.", "The resistivity times λ is 7.47 × 10⁻¹⁶ Ω m² at 21° from the normal to the ab plane, 7.91 along b and 14.7 at 2° from [10−1], with a harmonic mean of 9.13."]}, "run_times": {"this_property": ["r²SCAN single point with band energies, 2 runs (5 atoms, 672 k-points): 17 s (bands at 268 k-points) and 22 s (bands at 320 k-points) on 4 vCPUs (AMD EPYC).", "r²SCAN single point with band energies (5 atoms, 672 k-points, bands at 694 k-points): 8 s on 16 vCPUs (AMD EPYC).", "BoltzTraP2, band interpolation and Boltzmann transport, 2 runs (5 atoms, 5 bands): 10 s (694 irreducible k-points) and 11 s (268 irreducible k-points) on 4 vCPUs (AMD EPYC).", "Together these used 6.1 vCPU-minutes."]}}